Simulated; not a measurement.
{"formula": "Ag2AlBS4", "space_group": "I-4", "property": "point defect", "of": {"defect": "Sr on Ag's site", "site": ["Ag", "2c", 0, 0.5, 0.25]}, "method": {"name": "r²SCAN supercell at one k-point, searched from several starting structures in PBEsol, corrected for its size, and set against HSE06's band edges", "program": "VASP 6.6.1, with our DFT code for the band edges and the permittivity, and pydefect 0.10.1 for the correction"}, "notes": ["This Sr has its usual valence at a charge of +1, so at −1 the last electrons may be trapped on the host's atoms beside it. Only the nearest neighbours are listed, so longer bonds may be left out. HSE06 often makes so wide a gap too narrow, by a few tenths of an eV or, in the widest, by over 2 eV, so levels may lie further from one edge or both than is given, and one just inside the true gap may be missed. The edges' error also passes into the formation energies of charged states, and of those with a shallow or localised carrier.", "The remaining notes are on the crystal's structure and ground state.", "r²SCAN puts Cu's and Ag's filled d levels too high, so such a compound's gap is typically 0.6 to 1.1 eV too narrow, and can close."], "caution": "Some of these results are doubtful; see the notes after them.", "structure": {"cell": {"a": 5.59, "c": 9.546}, "sites": [["Ag", "2a", 0, 0, 0], ["Ag", "2c", 0, 0.5, 0.25], ["Al", "2b", 0, 0, 0.5], ["B", "2d", 0, 0.5, 0.75], ["S", "8g", 0.1821, 0.2784, 0.6353]], "relaxed_in": "r²SCAN", "starting_structure": "a calculated one from the Alexandria database"}, "values": {"host_band_gap_eV": 3.23, "stable_charges": [1, -1], "transition_levels": [{"charges": "+1/-1", "above_valence_band_eV": 2.93, "below_conduction_band_eV": 0.3}], "formation_energy_with_fermi_level_at_valence_band_top_eV": {"+1": 0.28, "0": 3.32, "-1": 6.14}, "formation_energy_with_fermi_level_in_mid_gap_eV": 1.89, "growth_for_these_energies": {"favours_the_defect": "most", "chemical_potentials_from_elements_at_0_K_eV": {"Sr": -4.74, "Ag": 0.0}, "in_equilibrium_with": ["the phases into which the crystal would decompose, in its place", "elemental Ag", "solid AgBS₂ (structure by analogy)", "solid SrB₂S₄ from the Materials Project"]}, "capture_of_a_carrier": {"charge_before": -1, "captures": "hole", "zero_phonon_line_eV": 2.82, "relaxation_energy_eV": 0.62, "mean_phonon_energy_meV": 26, "huang_rhys_factor": null, "classical_barrier_to_nonradiative_capture_eV": 1.94, "emission_peak_if_radiative_eV": 2.2, "emission_width_at_300_K_eV": 0.44}}, "ground_state": {"method": "r²SCAN", "program": "our DFT code", "energy_above_hull_meV_per_atom": 28, "magnetic_order": "none"}, "notes_on_the_results": {"notes": ["Charges from +1 to −1 were calculated, in a supercell of 48 atoms whose images lie 10.0 Å apart. There, at one mean-value k-point, away from Γ, VASP relaxed 13 defect structures with PBEsol, and then, with r²SCAN, the best at each charge that the defect held. A relaxation stops, often at its first step in the second functional, once it is predicted to gain under 4 meV more in the first or 8 meV in the second, and that gain is counted. One that runs out of steps may have up to 50 meV left. The size correction (after Kumagai and Oba) uses a static permittivity of 8.0 to 8.7 by axis. Of two sites it is on the one that is lowest at a charge of +1, by 0.56 eV in PBEsol. Its other charges were started only there, and on another site its levels may differ.", "Aligned by the mean electrostatic potential, HSE06's valence-band top lies 0.53 eV below r²SCAN's, and its conduction-band bottom 0.16 eV above r²SCAN's, whose gap is 2.54 eV with the supercell's settings. Unless it is said below, a deep level stays put while those edges move, so its depth changes by that edge's shift.", "The level (+1/−1) takes more than one electron at once (negative U), and there the charge 0 lies 0.11 eV higher.", "At a charge of +1, it has 4 S at 2.80 to 2.84 Å, where Ag had 4 S at 2.60 Å. At a charge of −1, it has 5 S at 2.78 to 3.28 Å, where Ag had 4 S at 2.60 Å, and lies 0.5 Å off the site, and one Al atom has moved 1.0 Å away from the defect's site.", "These energies put the crystal 28 meV per atom above its competing phases of other formulas, which is within the functional's error, so it is taken as level with them, which narrows the chemical potentials' range or fixes them.", "At a charge of −1 the defect can capture a hole from the valence-band top, which frees 2.82 eV. The atoms then move, by 15.2 amu^½ Å in mass-weighted distance, and give 0.62 eV to phonons, so the emission peaks at 2.20 eV. Of that relaxation, 0.06 eV is the correction for the cell's size, mostly for the ions' polarisation beyond it. The motion and its forces are only those within the cell. By the forces that set off that motion, the phonons' mean energy is 26 meV, and so the Huang–Rhys factor is 24. That makes the band 0.30 eV wide at half its height in the cold, and 0.44 eV at 300 K. The two states' parabolas cross 1.9 eV up, which is the classical barrier to capture without light. Any error in HSE06's gap passes into these energies. This capture is at the level (0/−1), 2.82 eV above the valence-band top and 0.40 eV below the conduction-band bottom. That isn't among the levels above, since the state at a charge of 0 misses being stable by 0.11 eV where it comes nearest. In that state, with one unpaired electron and 65% of the atoms' spin on one B, one Ag, one Al and one S, it has 5 S at 2.81 to 3.36 Å, where Ag had 4 S at 2.60 Å, and lies 0.4 Å off the site. Stiff modes rule the phonons' mean energy, and far softer ones the atoms' motion, so that Huang–Rhys factor can't be trusted. In our tests in GaN, this method's emission peaks were 0.15 to 0.9 eV too low.", "At a charge of −1 at least one starting structure didn't settle, or rearranged the whole cell, and is left out."], "on_the_method": {"known_error": "Twenty donors' levels were 0.15 eV from measured ones on average, but the seven deeper than 0.1 eV were 0.4 off and the worst 1.4; formation energies were 0.5 eV off for Schottky and Frenkel pairs, nearly all in halides, and a like calculation of neutral oxygen vacancies was 0.8 eV off."}}, "run_times": {"this_property": ["Our DFT code, r²SCAN single point (8 atoms, 4×4×4 k-mesh): 12 s on 4 vCPUs (AMD EPYC 7R43).", "Our DFT code, HSE06 single point with band energies (8 atoms, 4×4×4 k-mesh, bands at 1 k-point): 19 s on 16 vCPUs (Intel Xeon).", "Our DFT code, r²SCAN single point with band energies (8 atoms, 128 k-points, bands at 4 k-points): 8 s on 4 vCPUs (Intel Xeon Platinum 8488C).", "Our DFT code, r²SCAN DFPT Γ-point phonons, permittivity and Born charges with their ground state (8 atoms, 5×5×5 k-mesh, further k-points of its own for the field's response): 19 s on 16 vCPUs (AMD EPYC).", "pydefect, finite-size charge corrections, 13 runs: 2 to 3 s each on 4 vCPUs, summing to 28 s.", "Its runs, timed or not, include those on the perfect crystal, and any on an element, but not those behind its hull of competing phases."]}}